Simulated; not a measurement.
{"formula": "Ti4NbC3N2", "space_group": "R-3m", "property": "orbital make-up of the electronic states", "method": {"name": "r²SCAN, with Löwdin's projections of the states", "program": "our DFT code", "known_error": "In our tests on 61 crystals, our DFT code and VASP agreed within 0.05 eV on a centre and 1 point on a share nine times in ten, but another choice of orbitals often changes a share by 10 to 60% of itself, and typically moves a centre by 0.1 eV, or by 0.3 for an early metal's d and 0.7 for a metal's p."}, "notes": ["Our DFT code projects the states on free atoms' orbitals, made orthogonal by Löwdin's method, and our own script averages over energy, so counts and shares are approximate.", "A shell's centre is the mean energy of the middle 80% of its filled states, over all its element's atoms, and its marks are the means around their 10% and 90% points. Its count includes its share of the bonds, so a formally empty shell has one too.", "What a shell has below the lowest energy that is counted, as in the 2s bands of N, O and F, is left out, so its count can be short.", "Energies are from the Fermi level, and states are counted down to −12 eV. A shell may have gaps between its marks, so its centre is a mean and needn't be a level. Weight in a distant band can pull a mark far out, and the centre too.", "Densities of states are of both spins, and are converged to about 5%, except beside narrow peaks and in dips. Those at the Fermi level are averaged over about 0.1 eV, so beside a steep edge they take in its tail.", "The rest of the states lies in shells that aren't named, such as most elements' outer s, or in no orbital, as between the atoms. Most metals' empty p shells aren't projected on, so their neighbours' counts and shares take in part of that weight."], "structure": {"cell": {"a": 3.056, "c": 37.485}, "sites": [["Ti", "6c", 0, 0, 0.199], ["Ti", "6c", 0, 0, 0.4008], ["Nb", "3a", 0, 0, 0], ["C", "3b", 0, 0, 0.5], ["C", "6c", 0, 0, 0.2976], ["N", "6c", 0, 0, 0.1008]], "relaxed_in": "r²SCAN", "starting_structure": "a calculated one, made by putting other elements into a structure from the Materials Project or the Crystallography Open Database and relaxing it with the learned potential PET-OMat"}, "values": {"filled_shells": {"Ti 3d": {"electrons_per_atom": 2.5, "centre_eV": -3.91, "lower_mark_eV": -7.3, "upper_mark_eV": -0.9}, "Nb 4d": {"electrons_per_atom": 3.7, "centre_eV": -4.28, "lower_mark_eV": -8.6, "upper_mark_eV": -1.1}, "C 2p": {"electrons_per_atom": 3.3, "centre_eV": -4.02, "lower_mark_eV": -6.0, "upper_mark_eV": -2.1}, "N 2p": {"electrons_per_atom": 4.2, "centre_eV": -4.98, "lower_mark_eV": -6.4, "upper_mark_eV": -2.8}}, "states_at_the_fermi_level_per_eV_per_atom": 0.29, "mean_states_per_eV_per_atom_in_ranges_from_the_fermi_level": {"−1.5 to 0 eV": 0.19, "−0.3 to 0 eV": 0.28, "0 to 0.3 eV": 0.31, "0 to 1.5 eV": 0.48}, "shares_at_the_fermi_level_percent": {"Ti 3d": 62, "Nb 4d": 16, "C 2p": 12, "N 2p": 7, "the rest": 2}, "states_at_the_fermi_level_per_eV_per_atom_of_its_element": {"Ti 3d": 0.45, "Nb 4d": 0.47, "C 2p": 0.11, "N 2p": 0.11}}, "ground_state": {"method": "r²SCAN", "program": "our DFT code", "energy_above_hull_meV_per_atom": 10, "magnetic_order": "none"}, "notes_on_the_results": {"notes": ["Within 1.5 eV of the Fermi level the density of states, per eV and atom and averaged over about 0.1 eV, is highest (0.78) at the upper end of that range. Within 1.5 eV of the Fermi level it is lowest (0.11) at −1.20 eV."]}, "run_times": {"this_property": ["Our DFT code, r²SCAN single point with density of states (10 atoms, 13×13×13 k-mesh, 25×25×25 k-mesh for the density of states): 46 s on 16 vCPUs (AMD EPYC)."]}}